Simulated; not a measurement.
{"formula": "PdHfF6", "space_group": "Fm-3m", "property": "orbital make-up of the electronic states", "method": {"name": "r²SCAN, with Löwdin's projections of the states", "program": "our DFT code", "known_error": "In our tests on 61 crystals, our DFT code and VASP agreed within 0.05 eV on a centre and 1 point on a share nine times in ten, but another choice of orbitals often changes a share by 10 to 60% of itself, and typically moves a centre by 0.1 eV, or by 0.3 for an early metal's d and 0.7 for a metal's p."}, "notes": ["Our DFT code projects the states on free atoms' orbitals, made orthogonal by Löwdin's method, and our own script averages over energy, so counts and shares are approximate.", "A shell's centre is the mean energy of the middle 80% of its filled states, over all its element's atoms, and its marks are the means around their 10% and 90% points. Its count includes its share of the bonds, so a formally empty shell has one too.", "What a shell has below the lowest energy that is counted, as in the 2s bands of N, O and F, is left out, so its count can be short.", "Energies are from the valence-band top, and states are counted down to −12 eV. A shell may have gaps between its marks, so its centre is a mean and needn't be a level. Weight in a distant band can pull a mark far out, and the centre too.", "The shares of the highest filled and the lowest empty state are means over any states that are degenerate with them. Those within 0.3 eV can differ, since a flatter band nearby can outweigh that state.", "The rest of the states lies in shells that aren't named, such as most elements' outer s, or in no orbital, as between the atoms. Most metals' empty p shells aren't projected on, so their neighbours' counts and shares take in part of that weight.", "These states are calculated without spin–orbit coupling, which would split Hf 5d.", "The remaining notes are on the crystal's structure and ground state.", "With spin–orbit coupling a gap in r²SCAN is usually too narrow, so it needn't be nearer the real one than the gap without.", "r²SCAN can choose the wrong magnetic order, or give one to a crystal that really has none."], "caution": "The crystal's structure or ground state is in some doubt; see the notes after the results.", "structure": {"cell": {"a": 8.324}, "sites": [["Pd", "4a", 0, 0, 0], ["Hf", "4b", 0.5, 0.5, 0.5], ["F", "24e", 0.26, 0, 0]], "relaxed_in": "r²SCAN", "starting_structure": "a calculated one from the Open Quantum Materials Database"}, "values": {"filled_shells": {"Pd 4d": {"electrons_per_atom": 8.2, "centre_eV": -1.06, "lower_mark_eV": -4.6, "upper_mark_eV": 0.0}, "Hf 5d": {"electrons_per_atom": 1.4, "centre_eV": -4.19, "lower_mark_eV": -5.6, "upper_mark_eV": -2.5}, "F 2p": {"electrons_per_atom": 5.6, "centre_eV": -3.3, "lower_mark_eV": -5.1, "upper_mark_eV": -1.9}}, "shares_within_0.3_eV_of_the_valence_band_top_percent": {"Pd 4d": 73, "F 2p": 23, "Hf 5d": 1, "the rest": 3}, "shares_within_0.3_eV_of_the_conduction_band_bottom_percent": {"Pd 4d": 79, "F 2p": 15, "Hf 5d": 1, "the rest": 5}, "shares_of_the_highest_filled_state_percent": {"Pd 4d": 78, "F 2p": 21, "the rest": 1}, "shares_of_the_lowest_empty_state_percent": {"Pd 4d": 78, "F 2p": 14, "Hf 5d": 2, "the rest": 5}}, "ground_state": {"method": "r²SCAN", "program": "our DFT code", "energy_above_hull_meV_per_atom": 44, "magnetic_order": "antiferromagnetic"}, "notes_on_the_results": {"notes": ["The remaining notes are on the crystal's structure and ground state.", "Another structure of this formula, one built by analogy in space group R-3, lies 8 meV per atom below the crystal.", "Without a U, the gap in r²SCAN of a compound with moments on an open d shell can be several times too narrow."]}, "run_times": {"this_property": ["Our DFT code, r²SCAN single point with density of states (16 atoms, 5×5×5 k-mesh, 11×11×11 k-mesh for the density of states, spin-polarised): 53 s on 16 vCPUs (AMD EPYC)."]}}